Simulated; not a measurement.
{"formula": "Mg3Zn9Al2", "space_group": "Immm", "property": "orbital make-up of the electronic states", "method": {"name": "r²SCAN, with Löwdin's projections of the states", "program": "our DFT code", "known_error": "In our tests on 61 crystals, our DFT code and VASP agreed within 0.05 eV on a centre and 1 point on a share nine times in ten, but another choice of orbitals often changes a share by 10 to 60% of itself, and typically moves a centre by 0.1 eV, or by 0.3 for an early metal's d and 0.7 for a metal's p."}, "notes": ["Our DFT code projects the states on free atoms' orbitals, made orthogonal by Löwdin's method, and our own script averages over energy, so counts and shares are approximate.", "A shell's centre is the mean energy of the middle 80% of its filled states, over all its element's atoms, and its marks are the means around their 10% and 90% points. Its count includes its share of the bonds, so a formally empty shell has one too.", "In our tests against measurement (in arXiv:1505.05245 and arXiv:2007.11150), r²SCAN put the d states of Zn and Cd 1.6 to 3.2 eV too high.", "Energies are from the Fermi level, and states are counted down to −17 eV. A shell may have gaps between its marks, so its centre is a mean and needn't be a level. Weight in a distant band can pull a mark far out, and the centre too.", "Densities of states are of both spins, and are converged to about 5%, except beside narrow peaks and in dips. Those at the Fermi level are averaged over about 0.1 eV, so beside a steep edge they take in its tail."], "caution": "Some of these results are doubtful; see the notes after them.", "structure": {"cell": {"a": 4.18, "b": 9.138, "c": 12.098}, "sites": [["Mg", "2a", 0, 0, 0], ["Mg", "4i", 0, 0, 0.2857], ["Zn", "2d", 0.5, 0, 0.5], ["Zn", "8l", 0, 0.2797, 0.1355], ["Zn", "8l", 0, 0.3656, 0.3404], ["Al", "4h", 0, 0.1764, 0.5]], "relaxed_in": "r²SCAN", "starting_structure": "a calculated one from the Alexandria database"}, "values": {"filled_shells": {"Zn 3d": {"electrons_per_atom": 10.0, "centre_eV": -7.83, "lower_mark_eV": -8.3, "upper_mark_eV": -7.3}, "Al 3p": {"electrons_per_atom": 3.5, "centre_eV": -3.79, "lower_mark_eV": -8.1, "upper_mark_eV": -0.8}}, "states_at_the_fermi_level_per_eV_per_atom": 0.28, "mean_states_per_eV_per_atom_in_ranges_from_the_fermi_level": {"−1.5 to 0 eV": 0.3, "−0.3 to 0 eV": 0.28, "0 to 0.3 eV": 0.26, "0 to 1.5 eV": 0.28}, "shares_at_the_fermi_level_percent": {"Al 3p": 17, "Zn 3d": 2, "the rest": 82}, "states_at_the_fermi_level_per_eV_per_atom_of_its_element": {"Zn 3d": 0.007, "Al 3p": 0.32}}, "ground_state": {"method": "r²SCAN", "program": "our DFT code", "energy_above_hull_meV_per_atom": 73, "magnetic_order": "none"}, "notes_on_the_results": {"notes": ["Within 1.5 eV of the Fermi level the density of states, per eV and atom and averaged over about 0.1 eV, is highest (0.35) at −0.95 eV. Within 1.5 eV of the Fermi level it is lowest (0.25) at +0.35 eV.", "The rest of the states lies in shells that aren't named, such as most elements' outer s, or in no orbital, as between the atoms. At the Fermi level it is so large that the named shells are a poor description. Most metals' empty p shells aren't projected on, so their neighbours' counts and shares take in part of that weight."]}, "run_times": {"this_property": ["Our DFT code, r²SCAN single point with density of states (14 atoms, 9×9×9 k-mesh, 17×17×17 k-mesh for the density of states): 74 s on 16 vCPUs (AMD EPYC)."]}}